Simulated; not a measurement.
{"formula": "Ca3MnN4", "space_group": "Pnma", "property": "magnetic ground state among collinear orders", "method": {"name": "r²SCAN", "program": "dft", "known_error": "On metals of V to Ni other than oxides and halides in our tests, it told rightly whether a magnet has a net moment or is an antiferromagnet in 82 of 96, made strong magnets' net moments 14% too large on average, and gave moments to 13 of 22 that have no magnetic order. Its competing phases and elements may have used any of our builds. Put on one zero, their energies agreed within 0.13 meV per atom in nine of ten, but about one magnetic run in fifty ended in another state."}, "notes": ["The moments are spins alone, and a site's is that within a sphere whose radius is about 0.4 of its atom's shortest bond.", "A label such as N3 counts that element's sites, in the structure's order.", "The polarisation is averaged over about 0.1 eV.", "r²SCAN can give a metal moments that are too large, or that the real one lacks, and can choose the wrong order."], "caution": "Some of these results are doubtful; see the notes after them.", "values": {"magnetic_order": "ferromagnetic", "kind_of_order_is_decided_in_this_method": true, "net_moment_μB_per_formula_unit": 1.0, "magnetisation_T": 0.11, "site_moments_μB": {"Mn": 0.83, "N3": -0.04}, "spin_polarisation_at_fermi_level_percent": 100, "whole_band_gap_of_the_insulating_spin_eV": 1.96, "list_of_orders": [{"order": "parallel spins", "energy_meV_per_magnetic_atom": 0}, {"order": "spins opposed in none of the Mn–Mn pairs at 4.99 Å, half at 5.12 Å and none at 7.37 Å", "energy_meV_per_magnetic_atom": 22}, {"order": "spins opposed in half of the Mn–Mn pairs at 4.99 Å, all at 5.12 Å and none at 7.37 Å", "energy_meV_per_magnetic_atom": 23}, {"order": "spins opposed in half of the Mn–Mn pairs at 4.99 Å, half at 5.12 Å and none at 7.37 Å", "energy_meV_per_magnetic_atom": 25}, {"order": "spins opposed in all of the Mn–Mn pairs at 4.99 Å, half at 5.12 Å and none at 7.37 Å", "energy_meV_per_magnetic_atom": 29}]}, "structure": {"cell": {"a": 7.02, "b": 8.268, "c": 7.37}, "sites": [["Ca", "4c", 0.1461, 0.25, 0.0547], ["Ca", "8d", 0.0572, 0.5436, 0.2825], ["Mn", "4c", 0.2154, 0.25, 0.509], ["N", "4c", 0.192, 0.25, 0.7449], ["N", "4c", 0.4921, 0.25, 0.0861], ["N", "8d", 0.1685, 0.5747, 0.953]], "relaxed_in": "r²SCAN", "starting_structure": "a calculated one from the Alexandria database"}, "ground_state": {"method": "r²SCAN", "program": "dft", "energy_above_hull_meV_per_atom": 31}, "notes_on_the_results": {"notes": ["By their coarse meshes of k-points, the list's energies can be several meV off.", "This is the lowest state found from 20 collinear starts. The list's distances and energies, per Mn, are from rougher runs with fewer k-points, on the structure relaxed from parallel spins. With the two compared states relaxed and with the full k-points, the best other state of short period lies 21 meV per Mn higher. An order that turns over less often, as with two layers up and two down, or unevenly, as with one spin in four, lies closer to parallel spins, at +19.8 meV per Mn with the full k-points, but isn't counted as the best other state. The list leaves out further states, from +27 up.", "It is a half-metal, with its gap in the minority spin.", "Without a U, r²SCAN may turn an insulating nitride with moments into a metal: in our tests HSE06 opened a gap of over 0.3 eV in 12 of 40 such metals."]}}